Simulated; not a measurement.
{"material": "amorphous SiO₂/largely crystalline HfO₂ with an oxide layer of 50% Nb and 50% Ti", "family": "dipole layers between amorphous silica and largely crystalline hafnia", "design": {"dopant": "Nb", "codopant": "Ti", "share": 50}, "added_cations_1e14_per_cm2": {"Nb": 3.63, "Ti": 3.63}, "method": "Learned potentials made this structure. NEP89 quenched the two films, and PET-MAD relaxed them, and then, with every mass set to 25 u, melted the middle of the stack at 5000 K, held it at 3200 K for 4.5 ps, cooled it to 1400 K in 9 ps and then to 100 K, and relaxed it. r²SCAN at 500 eV (PAW, Γ point, dipole correction) then relaxed it for up to 12 steps, towards 0.12 eV/Å. Atoms tagged 0 stayed where the potentials put them, and those tagged 2 moved as one body. The undoped stacks' and crystalline oxides' values were calculated beforehand in the DFT code, with the same PAW files. A threshold shift is the vacuum step of a blank, which is the same stack with a layer of HfO₂, less this stack's.", "check_against_measurements": "This method missed its check: for six elements, differences between mean shifts were 0.32 V off, where 0.25 was allowed and predicting no change gives 0.44. That supports a large change's direction, and not its size. The other quantities are unchecked. No measured shift was compared for Nb. Measured with Ti alone, in other stacks: about +0.25 V for 1 nm of its oxide (Maeng et al., Applied Physics Letters 96, 082905, 2010).", "limits": "There is no silicon channel, gate metal or fixed charge, and the layer was put at the interface by hand. The potentials have no explicit long-range electrostatics. PET-MAD's energies favour large dipoles more than r²SCAN's do, so it probably exaggerates differences between layers. The slab's free faces can set its gap. The melt's height is fixed by an assumed volume for each oxide, which the added thickness mostly repeats.", "note": "This is one small glass. Its step scatters from glass to glass by 0.6 to 1.2 V, depending on the layer, so only the mean of many is a prediction. A state's shares are as the DFT code divides it among the atoms, and another division would give other shares.", "zero_of_the_shifts": "The blank only adds HfO₂ to HfO₂, which should shift nothing, yet its vacuum step lies 0.26 ± 0.05 V from that of the stack with no layer, for an unknown cause. So the zero of these shifts is unsure by about that much, and those from the blank were mostly more negative than the measured ones. This layer's mean shift is negative from the blank and positive from the stack with no layer, so the calculation doesn't show which way it moves a threshold.", "threshold_shift_of_all_cells_V": {"mean": -0.101, "standard_error": 0.06, "cells": 127, "mean_from_the_stack_with_no_layer": 0.162}, "r2SCAN": {"vacuum_step_hafnia_less_silica_eV": -1.2, "slab_gap_eV": 3.238, "highest_filled_state_shares": {"O": 0.95, "Si": 0.01, "Hf": 0.01, "Ti": 0.03, "Nb": 0.01}, "lowest_empty_state_shares": {"O": 0.24, "Si": 0.01, "Hf": 0.02, "Ti": 0.47, "Nb": 0.27}, "threshold_shift_V": -0.44, "largest_force_left_eV_per_angstrom": 0.083, "dopants": {"Nb": {"effective_coordination_number": 5.25, "oxygen_bond_angstrom": 1.943, "share_of_its_oxygens_on_Si": 0.19, "share_of_its_oxygens_on_Hf": 0.52}, "Ti": {"effective_coordination_number": 4.72, "oxygen_bond_angstrom": 1.871, "share_of_its_oxygens_on_Si": 0.35, "share_of_its_oxygens_on_Hf": 0.24}}, "Si_O_Si_bridges": 41, "oxygens_on_one_Si": 14, "O_O_bonds": 0}, "HSE06_on_that_structure": {"vacuum_step_hafnia_less_silica_eV": -1.277, "slab_gap_eV": 4.458}, "structure_from_the_learned_potentials": {"cell_angstrom": [10.5, 10.5, 29.0], "elements": "O O Si O Si O Si O O O O Si O Si O O Si O O O O O O Si O O O O Si O O O Si Si Si O O Si O O Si O Si O O Si Si O O Si O Si Si O Si Si O O O O O O O O O O O Si O O Si Si O O Hf Hf O O O Hf Hf O O O O Hf Hf O Hf O Hf Hf O O O O O O O Hf Hf O O O O O O O O O Hf Hf O O O Hf Hf O O Hf O Hf O O O O Hf O Hf Hf O Hf Hf O O O O O Hf O Hf O O O O O O O Ti O O Ti Nb O O O O O Nb O O O Nb Ti O Nb O O O Ti", "tags": "00001100111011010101000000110000100001011011001110101111010001100100101011122122111212212221211121221111211112211212122221222111222112221212122111111111111111111111111111", "positions_angstrom": [[2.664, 7.051, 7.432], [5.564, 3.476, 7.904], [6.219, 0.589, 6.934], [2.446, 10.055, 8.844], [1.916, 4.29, 14.065], [5.418, 1.439, 11.45], [6.163, 3.412, 6.403], [1.375, 8.033, 5.399], [3.346, 8.007, 15.393], [6.605, 6.794, 10.015], [0.847, 8.39, 10.206], [8.824, 4.387, 7.221], [4.912, 6.502, 12.092], [7.628, 8.761, 16.181], [7.292, 1.156, 8.046], [10.037, 7.25, 12.279], [5.41, 6.345, 5.91], [3.972, 7.118, 9.758], [6.736, 7.254, 5.6], [9.894, 10.423, 9.309], [0.376, 8.959, 7.651], [8.032, 5.595, 7.901], [9.531, 3.603, 8.461], [0.558, 3.048, 8.483], [3.46, 4.846, 8.482], [6.916, 9.828, 6.199], [2.988, 10.398, 16.014], [7.709, 10.384, 10.598], [0.179, 8.973, 6.052], [4.008, 6.889, 5.216], [3.392, 2.081, 8.504], [5.607, 4.732, 5.586], [0.718, 4.15, 11.247], [7.649, 8.38, 6.391], [3.836, 6.4, 8.359], [9.908, 4.815, 6.08], [5.872, 1.86, 5.936], [7.997, 0.241, 12.174], [5.21, 6.528, 7.508], [0.922, 5.701, 10.752], [8.452, 2.929, 11.306], [7.77, 8.082, 8.001], [5.24, 7.365, 10.748], [9.217, 6.868, 9.832], [9.162, 8.438, 5.753], [3.307, 0.58, 7.881], [7.847, 6.802, 8.98], [9.327, 9.956, 12.729], [9.636, 3.973, 11.616], [0.934, 4.253, 5.975], [1.593, 3.75, 12.54], [4.21, 3.451, 8.767], [8.401, 0.678, 9.327], [8.643, 7.99, 15.095], [0.805, 9.562, 9.052], [5.549, 3.063, 11.523], [0.987, 2.714, 5.353], [4.54, 3.58, 10.367], [1.383, 4.032, 7.504], [1.86, 5.415, 5.342], [4.829, 0.07, 7.63], [1.094, 3.145, 10.006], [8.291, 1.808, 12.489], [2.594, 0.757, 6.426], [7.766, 3.491, 6.422], [8.827, 2.057, 10.018], [0.278, 0.039, 5.546], [2.464, 6.873, 5.812], [5.26, 8.971, 10.936], [0.528, 1.597, 7.735], [0.036, 7.062, 10.715], [1.073, 1.298, 6.205], [7.43, 3.478, 19.916], [0.959, 8.766, 14.291], [8.576, 5.142, 19.571], [2.343, 8.722, 23.364], [0.873, 8.725, 21.97], [8.127, 10.282, 16.215], [8.844, 8.733, 21.763], [2.345, 1.72, 23.363], [8.504, 8.754, 19.656], [9.954, 0.046, 20.137], [0.494, 4.509, 14.84], [1.198, 10.473, 23.784], [2.795, 3.233, 14.967], [2.344, 5.218, 23.361], [10.261, 3.471, 22.248], [1.693, 5.261, 18.292], [7.598, 5.224, 23.348], [3.642, 6.971, 23.734], [5.007, 6.972, 22.258], [3.443, 1.722, 19.642], [3.641, 10.471, 23.739], [10.008, 3.543, 20.109], [2.15, 0.078, 19.571], [9.696, 4.622, 17.737], [8.844, 1.722, 21.766], [7.24, 1.982, 17.997], [0.876, 5.221, 21.965], [5.005, 10.472, 22.26], [3.307, 5.228, 19.7], [6.777, 10.22, 13.081], [2.122, 8.668, 18.017], [2.292, 7.092, 19.872], [3.59, 8.726, 21.778], [7.464, 6.971, 19.925], [7.794, 5.05, 14.565], [4.755, 3.489, 20.116], [7.182, 5.234, 18.017], [6.12, 8.724, 21.964], [5.008, 3.471, 22.258], [9.272, 4.432, 15.72], [4.078, 0.407, 13.623], [6.122, 1.72, 21.971], [10.076, 6.67, 19.889], [10.263, 6.973, 22.246], [3.593, 8.84, 19.589], [8.895, 6.976, 23.716], [6.452, 10.47, 23.782], [7.597, 8.724, 23.35], [8.848, 5.224, 21.763], [5.97, 6.921, 18.493], [1.197, 3.472, 23.784], [8.893, 10.475, 23.726], [3.594, 1.719, 21.777], [4.608, 0.055, 20.143], [3.524, 1.833, 16.192], [9.996, 1.671, 18.267], [7.599, 1.721, 23.354], [10.259, 10.475, 22.251], [3.642, 3.468, 23.734], [7.233, 1.532, 16.123], [8.449, 1.602, 19.686], [6.122, 5.224, 21.964], [6.452, 3.476, 23.779], [1.2, 6.97, 23.779], [4.758, 6.959, 20.168], [8.892, 3.474, 23.719], [0.742, 3.414, 18.515], [3.594, 5.218, 21.777], [5.97, 3.608, 18.396], [0.876, 1.724, 21.969], [6.454, 6.974, 23.777], [7.46, 10.378, 19.663], [0.758, 7.191, 16.578], [2.616, 5.736, 13.812], [7.636, 8.09, 17.665], [0.553, 10.149, 16.572], [1.752, 8.703, 16.087], [5.34, 0.815, 15.784], [5.178, 5.942, 14.876], [4.097, 6.806, 13.739], [9.816, 8.45, 13.689], [4.573, 8.612, 13.368], [6.131, 8.686, 15.594], [4.644, 5.286, 18.198], [5.401, 3.593, 13.064], [10.191, 8.766, 18.533], [4.522, 9.602, 15.028], [8.776, 2.608, 15.522], [5.982, 3.376, 16.061], [7.03, 3.634, 11.086], [0.922, 7.102, 18.491], [6.094, 4.441, 14.562], [1.978, 1.888, 17.724], [0.617, 0.062, 18.364], [4.454, 2.216, 17.944], [4.839, 8.506, 18.128], [2.23, 3.405, 19.904], [5.124, 10.29, 12.225]]}, "structure_after_r2SCAN": {"cell_angstrom": [10.5, 10.5, 29.0], "elements": "O O Si O Si O Si O O O O Si O Si O O Si O O O O O O Si O O O O Si O O O Si Si Si O O Si O O Si O Si O O Si Si O O Si O Si Si O Si Si O O O O O O O O O O O Si O O Si Si O O Hf Hf O O O Hf Hf O O O O Hf Hf O Hf O Hf Hf O O O O O O O Hf Hf O O O O O O O O O Hf Hf O O O Hf Hf O O Hf O Hf O O O O Hf O Hf Hf O Hf Hf O O O O O Hf O Hf O O O O O O O Ti O O Ti Nb O O O O O Nb O O O Nb Ti O Nb O O O Ti", "tags": "00001100111011010101000000110000100001011011001110101111010001100100101011122122111212212221211121221111211112211212122221222111222112221212122111111111111111111111111111", "positions_angstrom": [[2.664, 7.051, 7.432], [5.564, 3.476, 7.904], [6.219, 0.589, 6.934], [2.446, 10.055, 8.844], [1.91, 4.41, 13.973], [5.486, 1.476, 11.337], [6.163, 3.412, 6.403], [1.375, 8.033, 5.399], [3.415, 8.102, 15.293], [6.625, 6.776, 10.003], [0.868, 8.394, 10.193], [8.824, 4.387, 7.221], [4.999, 6.534, 12.093], [7.703, 8.873, 15.976], [7.292, 1.156, 8.046], [10.099, 7.237, 12.243], [5.41, 6.345, 5.91], [3.979, 7.095, 9.771], [6.736, 7.254, 5.6], [9.9, 10.427, 9.301], [0.376, 8.959, 7.651], [8.032, 5.595, 7.901], [9.531, 3.603, 8.461], [0.558, 3.048, 8.483], [3.46, 4.846, 8.482], [6.916, 9.828, 6.199], [3.065, 10.498, 15.88], [7.698, 10.388, 10.56], [0.179, 8.973, 6.052], [4.008, 6.889, 5.216], [3.392, 2.081, 8.504], [5.607, 4.732, 5.586], [0.721, 4.158, 11.2], [7.649, 8.38, 6.391], [3.836, 6.4, 8.359], [9.908, 4.815, 6.08], [5.872, 1.86, 5.936], [7.986, 0.266, 12.124], [5.21, 6.528, 7.508], [0.935, 5.69, 10.66], [8.451, 2.949, 11.276], [7.77, 8.082, 8.001], [5.271, 7.367, 10.724], [9.234, 6.882, 9.808], [9.162, 8.438, 5.753], [3.307, 0.58, 7.881], [7.862, 6.802, 8.971], [9.339, 9.997, 12.639], [9.643, 3.984, 11.581], [0.934, 4.253, 5.975], [1.604, 3.786, 12.487], [4.21, 3.451, 8.767], [8.406, 0.679, 9.306], [8.757, 8.041, 14.984], [0.808, 9.567, 9.046], [5.572, 3.096, 11.466], [0.987, 2.714, 5.353], [4.526, 3.612, 10.357], [1.383, 4.032, 7.504], [1.86, 5.415, 5.342], [4.829, 0.07, 7.63], [1.102, 3.119, 9.997], [8.247, 1.837, 12.465], [2.594, 0.757, 6.426], [7.766, 3.491, 6.422], [8.828, 2.052, 10.009], [0.278, 0.039, 5.546], [2.464, 6.873, 5.812], [5.305, 8.976, 10.854], [0.528, 1.597, 7.735], [0.064, 7.057, 10.672], [1.073, 1.298, 6.205], [7.485, 3.623, 19.67], [1.08, 8.914, 14.088], [8.626, 5.284, 19.346], [2.393, 8.866, 23.135], [0.923, 8.869, 21.741], [8.18, 10.401, 15.948], [8.894, 8.877, 21.534], [2.395, 1.864, 23.134], [8.542, 8.882, 19.438], [10.013, 0.195, 19.908], [0.489, 4.681, 14.725], [1.247, 10.618, 23.555], [2.802, 3.381, 14.87], [2.394, 5.362, 23.132], [10.311, 3.616, 22.019], [1.767, 5.4, 18.09], [7.648, 5.368, 23.119], [3.692, 7.115, 23.504], [5.057, 7.117, 22.029], [3.503, 1.858, 19.425], [3.691, 10.616, 23.51], [10.066, 3.679, 19.882], [2.203, 0.224, 19.368], [9.771, 4.8, 17.552], [8.894, 1.867, 21.537], [7.294, 2.082, 17.771], [0.926, 5.365, 21.736], [5.055, 10.616, 22.031], [3.366, 5.356, 19.472], [6.762, 10.238, 13.018], [2.162, 8.816, 17.837], [2.35, 7.225, 19.664], [3.64, 8.87, 21.548], [7.502, 7.092, 19.697], [7.78, 5.219, 14.378], [4.812, 3.629, 19.888], [7.254, 5.369, 17.749], [6.169, 8.868, 21.735], [5.058, 3.616, 22.028], [9.252, 4.629, 15.564], [4.133, 0.508, 13.508], [6.172, 1.865, 21.742], [10.124, 6.814, 19.685], [10.313, 7.117, 22.017], [3.664, 8.973, 19.362], [8.944, 7.12, 23.487], [6.501, 10.615, 23.553], [7.646, 8.868, 23.12], [8.897, 5.369, 21.534], [6.022, 7.052, 18.249], [1.247, 3.617, 23.555], [8.943, 10.62, 23.497], [3.643, 1.864, 21.548], [4.665, 0.191, 19.912], [3.582, 1.936, 16.004], [10.062, 1.808, 18.046], [7.649, 1.866, 23.124], [10.309, 10.62, 22.022], [3.692, 3.612, 23.504], [7.297, 1.656, 15.898], [8.511, 1.747, 19.455], [6.172, 5.368, 21.734], [6.502, 3.62, 23.55], [1.25, 7.114, 23.55], [4.816, 7.11, 19.926], [8.942, 3.618, 23.49], [0.807, 3.551, 18.3], [3.643, 5.363, 21.548], [6.032, 3.736, 18.162], [0.925, 1.868, 21.739], [6.503, 7.119, 23.548], [7.528, 10.521, 19.454], [0.818, 7.336, 16.392], [2.6, 5.849, 13.676], [7.701, 8.247, 17.474], [0.589, 10.277, 16.371], [1.808, 8.856, 15.914], [5.405, 0.906, 15.625], [5.135, 6.02, 14.859], [4.097, 6.889, 13.688], [9.919, 8.517, 13.576], [4.521, 8.702, 13.24], [6.211, 8.729, 15.39], [4.71, 5.415, 17.976], [5.391, 3.618, 12.995], [10.248, 8.9, 18.344], [4.594, 9.679, 14.902], [8.829, 2.797, 15.377], [6.037, 3.485, 15.88], [7.046, 3.683, 11.036], [0.975, 7.233, 18.298], [6.103, 4.581, 14.411], [2.036, 2.011, 17.511], [0.676, 0.19, 18.171], [4.516, 2.348, 17.73], [4.892, 8.64, 17.878], [2.282, 3.534, 19.683], [5.136, 10.338, 12.102]]}, "run_times": ["melt and quench of 2 cells with the learned potential PET-MAD, 64 runs (170 atoms): 3,146 to 6,176 s each on 4 vCPUs (AMD EPYC, Intel Xeon).", "r²SCAN relaxation, 128 runs (170 atoms): 121 to 944 s each on 16 vCPUs (AMD EPYC, Intel Xeon).", "HSE06 single point, 4 runs (170 atoms): 525 to 1,645 s each on 16 vCPUs (AMD EPYC, Intel Xeon)."]}